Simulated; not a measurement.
{"material": "amorphous PScO₄ on GaN", "family": "amorphous insulators on GaN and silicon carbide", "design": {"channel": "GaN", "host": "P", "guest": "Sc", "share": 0.5, "nitrogen": 0}, "what": "one periodic stack of amorphous PScO₄ and GaN(0001), with two interfaces", "formula": "Ga120Sc19H18N120O85P19", "method": "Quenched from the melt with the learned potential PET-MAD, and partly relaxed in r²SCAN with the channel's inner planes held. The barriers use this stack's line-up, HSE06 edges for the channel, and dielectric-dependent PBE0 edges for the vibrating glass. The channel is two mirrored halves, whose backs are capped with hydrogen and face each other across a gap.", "check_against_measurements": {"summary": "Barriers for holes were compared with 18 photoemission values from three groups, mostly of simple oxides on GaN. A change of insulator within one group's values was 0.63 eV off, against 1.03 eV for predicting no change, but among the metal oxides alone it was hardly better than predicting no change. Barriers for electrons failed the same check (1.6 eV off, no better than no change), and oxynitrides, the interface's own dipole and the other properties are unchecked.", "properties": {"barrier for holes": {"bar": "missed, with an error in a change of 0.63 eV, where 0.5 was allowed and predicting no change gives 1.03", "least_change_taken_as_resolved": "0.65 eV"}}, "failed": {"barrier for electrons": "an error in a change of 1.63 eV, against a bar of 0.50 and 1.60 for predicting no change"}}, "known_limit": "Against 12 measured cases on GaN and SiC, ten of this method's conduction edges were within about 0.8 eV, as often high as low. MgO's was about 3 eV too low, and that of an oxide of Al and Ti 1.5 eV too high. So a change in the barrier for electrons between insulators was no better than predicting none.", "caveats": ["By our own rule, a cell is partly crystallised if its cations' strongest Bragg peak is over half a perfect crystal's. Glassy ones have 0.15 to 0.4 of it, and some lie between.", "The hybrid's gaps of these glasses can miss those of real films by about 2 eV either way. Silica's is 9.9 eV against a measured 8.9 (Afanas'ev and Stesmans, 2000), and MgO's barriers on GaN are 2.3 eV for holes and 0.1 for electrons, against a measured 1.2 and 2.8 (Supardan and colleagues, 2019)."], "quench_ps": 13.8, "partly_crystallised": false, "strongest_bragg_peak_of_the_cations": 0.206, "barriers_ev": {"electrons": 3.639, "holes": 1.416}, "r2scan_gap_at_one_k_point_ev": 1.954, "largest_force_left_ev_angstrom": 0.226, "structure_from_learned_potential": {"lattice_angstrom": [[9.567, 5.524, 0.0], [-9.567, 5.524, 0.0], [0.0, 0.0, 46.554]], "sites_fractional": [["Ga", 0.999, 0.4985, 0.6], ["Ga", 0.1661, 0.832, 0.6045], ["Ga", 0.0037, 0.0066, 0.6091], ["Ga", 0.1664, 0.3337, 0.5992], ["Ga", 0.3348, 0.6637, 0.6038], ["Ga", 0.3352, 0.1629, 0.6006], ["Ga", 0.4948, 0.4897, 0.6], ["Ga", 0.6665, 0.8322, 0.6019], ["Ga", 0.5033, 0.0009, 0.602], ["Ga", 0.6701, 0.3335, 0.5994], ["Ga", 0.8251, 0.6668, 0.6038], ["Ga", 0.8352, 0.1664, 0.6003], ["N", 0.1683, 0.6663, 0.59], ["N", 0.3319, 0.9946, 0.5889], ["N", 0.1689, 0.1666, 0.5893], ["N", 0.334, 0.5007, 0.5878], ["N", 0.4996, 0.8313, 0.5891], ["N", 0.5016, 0.3289, 0.5869], ["N", 0.6606, 0.6616, 0.5886], ["N", 0.8359, 0.9983, 0.5898], ["N", 0.6687, 0.1653, 0.5875], ["N", 0.836, 0.5074, 0.5886], ["N", 0.9975, 0.8336, 0.5924], ["N", 0.9993, 0.3334, 0.5863], ["Ga", 0.1677, 0.6674, 0.5473], ["Ga", 0.333, 0.9988, 0.5469], ["Ga", 0.166, 0.1654, 0.5472], ["Ga", 0.3335, 0.5009, 0.5462], ["Ga", 0.5, 0.8328, 0.5471], ["Ga", 0.4999, 0.3326, 0.5457], ["Ga", 0.6662, 0.6661, 0.5466], ["Ga", 0.8348, 0.9997, 0.5475], ["Ga", 0.6669, 0.1659, 0.5461], ["Ga", 0.8339, 0.5019, 0.5465], ["Ga", 0.9999, 0.8342, 0.5486], ["Ga", 0.9996, 0.3333, 0.5454], ["N", 0.0, 0.5, 0.5331], ["N", 0.1667, 0.8333, 0.5331], ["N", 0.0, 0.0, 0.5331], ["N", 0.1667, 0.3333, 0.5331], ["N", 0.3333, 0.6667, 0.5331], ["N", 0.3333, 0.1667, 0.5331], ["N", 0.5, 0.5, 0.5331], ["N", 0.6667, 0.8333, 0.5331], ["N", 0.5, 0.0, 0.5331], ["N", 0.6667, 0.3333, 0.5331], ["N", 0.8333, 0.6667, 0.5331], ["N", 0.8333, 0.1667, 0.5331], ["Ga", 0.0, 0.5, 0.4911], ["Ga", 0.1667, 0.8333, 0.4911], ["Ga", 0.0, 0.0, 0.4911], ["Ga", 0.1667, 0.3333, 0.4911], ["Ga", 0.3333, 0.6667, 0.4911], ["Ga", 0.3333, 0.1667, 0.4911], ["Ga", 0.5, 0.5, 0.4911], ["Ga", 0.6667, 0.8333, 0.4911], ["Ga", 0.5, 0.0, 0.4911], ["Ga", 0.6667, 0.3333, 0.4911], ["Ga", 0.8333, 0.6667, 0.4911], ["Ga", 0.8333, 0.1667, 0.4911], ["N", 0.1667, 0.6667, 0.4774], ["N", 0.3333, 1.0, 0.4774], ["N", 0.1667, 0.1667, 0.4774], ["N", 0.3333, 0.5, 0.4774], ["N", 0.5, 0.8333, 0.4774], ["N", 0.5, 0.3333, 0.4774], ["N", 0.6667, 0.6667, 0.4774], ["N", 0.8333, 1.0, 0.4774], ["N", 0.6667, 0.1667, 0.4774], ["N", 0.8333, 0.5, 0.4774], ["N", 0.0, 0.8333, 0.4774], ["N", 1.0, 0.3333, 0.4774], ["Ga", 0.1667, 0.6667, 0.4353], ["Ga", 0.3333, 1.0, 0.4353], ["Ga", 0.1667, 0.1667, 0.4353], ["Ga", 0.3333, 0.5, 0.4353], ["Ga", 0.5, 0.8333, 0.4353], ["Ga", 0.5, 0.3333, 0.4353], ["Ga", 0.6667, 0.6667, 0.4353], ["Ga", 0.8333, 1.0, 0.4353], ["Ga", 0.6667, 0.1667, 0.4353], ["Ga", 0.8333, 0.5, 0.4353], ["Ga", 0.0, 0.8333, 0.4353], ["Ga", 1.0, 0.3333, 0.4353], ["N", 0.0, 0.5, 0.4216], ["N", 0.1667, 0.8333, 0.4216], ["N", 0.0, 0.0, 0.4216], ["N", 0.1667, 0.3333, 0.4216], ["N", 0.3333, 0.6667, 0.4216], ["N", 0.3333, 0.1667, 0.4216], ["N", 0.5, 0.5, 0.4216], ["N", 0.6667, 0.8333, 0.4216], ["N", 0.5, 0.0, 0.4216], ["N", 0.6667, 0.3333, 0.4216], ["N", 0.8333, 0.6667, 0.4216], ["N", 0.8333, 0.1667, 0.4216], ["Ga", 0.0, 0.5, 0.3795], ["Ga", 0.1667, 0.8333, 0.3795], ["Ga", 0.0, 0.0, 0.3795], ["Ga", 0.1667, 0.3333, 0.3795], ["Ga", 0.3333, 0.6667, 0.3795], ["Ga", 0.3333, 0.1667, 0.3795], ["Ga", 0.5, 0.5, 0.3795], ["Ga", 0.6667, 0.8333, 0.3795], ["Ga", 0.5, 0.0, 0.3795], ["Ga", 0.6667, 0.3333, 0.3795], ["Ga", 0.8333, 0.6667, 0.3795], ["Ga", 0.8333, 0.1667, 0.3795], ["N", 0.1667, 0.6667, 0.3658], ["N", 0.3333, 1.0, 0.3658], ["N", 0.1667, 0.1667, 0.3658], ["N", 0.3333, 0.5, 0.3658], ["N", 0.5, 0.8333, 0.3658], ["N", 0.5, 0.3333, 0.3658], ["N", 0.6667, 0.6667, 0.3658], ["N", 0.8333, 1.0, 0.3658], ["N", 0.6667, 0.1667, 0.3658], ["N", 0.8333, 0.5, 0.3658], ["N", 0.0, 0.8333, 0.3658], ["N", 1.0, 0.3333, 0.3658], ["H", 0.3333, 1.0, 0.3439], ["H", 0.1667, 0.1667, 0.3439], ["H", 0.3333, 0.5, 0.3439], ["H", 0.5, 0.8333, 0.3439], ["H", 0.6667, 0.6667, 0.3439], ["H", 0.6667, 0.1667, 0.3439], ["H", 0.8333, 0.5, 0.3439], ["H", 0.0, 0.8333, 0.3439], ["H", 1.0, 0.3333, 0.3439], ["Ga", 0.9978, 0.501, 0.9993], ["Ga", 0.1663, 0.8326, 0.0021], ["Ga", 0.9964, 0.9975, 0.0034], ["Ga", 0.161, 0.327, 0.0004], ["Ga", 0.3284, 0.6631, 0.9965], ["Ga", 0.333, 0.1653, 0.0008], ["Ga", 0.4977, 0.498, 0.0007], ["Ga", 0.6616, 0.8368, 0.9987], ["Ga", 0.4983, 0.9954, 0.9985], ["Ga", 0.6589, 0.3264, 0.9992], ["Ga", 0.8337, 0.6658, 0.9997], ["Ga", 0.8292, 0.1608, 0.0008], ["N", 0.1648, 0.663, 0.0137], ["N", 0.3329, 0.9984, 0.014], ["N", 0.1675, 0.1661, 0.0143], ["N", 0.3277, 0.4966, 0.0125], ["N", 0.4892, 0.827, 0.0136], ["N", 0.4984, 0.3323, 0.0146], ["N", 0.6665, 0.6687, 0.0118], ["N", 0.8291, 0.9967, 0.0154], ["N", 0.6639, 0.1623, 0.0131], ["N", 0.8273, 0.4941, 0.0126], ["N", 0.9977, 0.8314, 0.0147], ["N", 0.997, 0.3337, 0.0131], ["Ga", 0.1674, 0.6658, 0.0555], ["Ga", 0.334, 0.9998, 0.0558], ["Ga", 0.1677, 0.1673, 0.0562], ["Ga", 0.3325, 0.5004, 0.0551], ["Ga", 0.4979, 0.8324, 0.0551], ["Ga", 0.5002, 0.3333, 0.056], ["Ga", 0.6671, 0.6679, 0.055], ["Ga", 0.8319, 0.9993, 0.0564], ["Ga", 0.6659, 0.1657, 0.0553], ["Ga", 0.8324, 0.4987, 0.0552], ["Ga", 0.9997, 0.8328, 0.0564], ["Ga", 0.9996, 0.3338, 0.0555], ["N", 0.0, 0.5, 0.0695], ["N", 0.1667, 0.8333, 0.0695], ["N", 0.0, 0.0, 0.0695], ["N", 0.1667, 0.3333, 0.0695], ["N", 0.3333, 0.6667, 0.0695], ["N", 0.3333, 0.1667, 0.0695], ["N", 0.5, 0.5, 0.0695], ["N", 0.6667, 0.8333, 0.0695], ["N", 0.5, 0.0, 0.0695], ["N", 0.6667, 0.3333, 0.0695], ["N", 0.8333, 0.6667, 0.0695], ["N", 0.8333, 0.1667, 0.0695], ["Ga", 0.0, 0.5, 0.1116], ["Ga", 0.1667, 0.8333, 0.1116], ["Ga", 0.0, 0.0, 0.1116], ["Ga", 0.1667, 0.3333, 0.1116], ["Ga", 0.3333, 0.6667, 0.1116], ["Ga", 0.3333, 0.1667, 0.1116], ["Ga", 0.5, 0.5, 0.1116], ["Ga", 0.6667, 0.8333, 0.1116], ["Ga", 0.5, 0.0, 0.1116], ["Ga", 0.6667, 0.3333, 0.1116], ["Ga", 0.8333, 0.6667, 0.1116], ["Ga", 0.8333, 0.1667, 0.1116], ["N", 0.1667, 0.6667, 0.1253], ["N", 0.3333, 1.0, 0.1253], ["N", 0.1667, 0.1667, 0.1253], ["N", 0.3333, 0.5, 0.1253], ["N", 0.5, 0.8333, 0.1253], ["N", 0.5, 0.3333, 0.1253], ["N", 0.6667, 0.6667, 0.1253], ["N", 0.8333, 1.0, 0.1253], ["N", 0.6667, 0.1667, 0.1253], ["N", 0.8333, 0.5, 0.1253], ["N", 0.0, 0.8333, 0.1253], ["N", 1.0, 0.3333, 0.1253], ["Ga", 0.1667, 0.6667, 0.1674], ["Ga", 0.3333, 1.0, 0.1674], ["Ga", 0.1667, 0.1667, 0.1674], ["Ga", 0.3333, 0.5, 0.1674], ["Ga", 0.5, 0.8333, 0.1674], ["Ga", 0.5, 0.3333, 0.1674], ["Ga", 0.6667, 0.6667, 0.1674], ["Ga", 0.8333, 1.0, 0.1674], ["Ga", 0.6667, 0.1667, 0.1674], ["Ga", 0.8333, 0.5, 0.1674], ["Ga", 0.0, 0.8333, 0.1674], ["Ga", 1.0, 0.3333, 0.1674], ["N", 0.0, 0.5, 0.1811], ["N", 0.1667, 0.8333, 0.1811], ["N", 0.0, 0.0, 0.1811], ["N", 0.1667, 0.3333, 0.1811], ["N", 0.3333, 0.6667, 0.1811], ["N", 0.3333, 0.1667, 0.1811], ["N", 0.5, 0.5, 0.1811], ["N", 0.6667, 0.8333, 0.1811], ["N", 0.5, 0.0, 0.1811], ["N", 0.6667, 0.3333, 0.1811], ["N", 0.8333, 0.6667, 0.1811], ["N", 0.8333, 0.1667, 0.1811], ["Ga", 0.0, 0.5, 0.2232], ["Ga", 0.1667, 0.8333, 0.2232], ["Ga", 0.0, 0.0, 0.2232], ["Ga", 0.1667, 0.3333, 0.2232], ["Ga", 0.3333, 0.6667, 0.2232], ["Ga", 0.3333, 0.1667, 0.2232], ["Ga", 0.5, 0.5, 0.2232], ["Ga", 0.6667, 0.8333, 0.2232], ["Ga", 0.5, 0.0, 0.2232], ["Ga", 0.6667, 0.3333, 0.2232], ["Ga", 0.8333, 0.6667, 0.2232], ["Ga", 0.8333, 0.1667, 0.2232], ["N", 0.1667, 0.6667, 0.2369], ["N", 0.3333, 1.0, 0.2369], ["N", 0.1667, 0.1667, 0.2369], ["N", 0.3333, 0.5, 0.2369], ["N", 0.5, 0.8333, 0.2369], ["N", 0.5, 0.3333, 0.2369], ["N", 0.6667, 0.6667, 0.2369], ["N", 0.8333, 1.0, 0.2369], ["N", 0.6667, 0.1667, 0.2369], ["N", 0.8333, 0.5, 0.2369], ["N", 0.0, 0.8333, 0.2369], ["N", 1.0, 0.3333, 0.2369], ["H", 0.3333, 1.0, 0.2588], ["H", 0.1667, 0.1667, 0.2588], ["H", 0.3333, 0.5, 0.2588], ["H", 0.5, 0.8333, 0.2588], ["H", 0.6667, 0.6667, 0.2588], ["H", 0.6667, 0.1667, 0.2588], ["H", 0.8333, 0.5, 0.2588], ["H", 0.0, 0.8333, 0.2588], ["H", 1.0, 0.3333, 0.2588], ["Sc", 0.8175, 0.4808, 0.6669], ["O", 0.0225, 0.3419, 0.6825], ["O", 0.1737, 0.5784, 0.8982], ["O", 0.7669, 0.3124, 0.6902], ["Sc", 0.5899, 0.1868, 0.6671], ["O", 0.9626, 0.4898, 0.8647], ["O", 0.866, 0.9244, 0.8603], ["O", 0.9965, 0.026, 0.9646], ["O", 0.0147, 0.1837, 0.8468], ["O", 0.5413, 0.1859, 0.8027], ["O", 0.0158, 0.5421, 0.9585], ["P", 0.1289, 0.7949, 0.6756], ["O", 0.198, 0.7614, 0.8548], ["O", 0.6071, 0.522, 0.818], ["Sc", 0.4246, 0.308, 0.8863], ["O", 0.5518, 0.6622, 0.9274], ["P", 0.5766, 0.8037, 0.868], ["O", 0.1462, 0.3737, 0.6377], ["P", 0.4011, 0.2934, 0.6586], ["O", 0.8585, 0.1595, 0.9615], ["O", 0.7542, 0.6341, 0.6445], ["O", 0.4303, 0.9136, 0.7439], ["O", 0.4372, 0.4518, 0.8582], ["P", 0.5232, 0.9636, 0.7184], ["O", 0.8237, 0.4337, 0.8064], ["P", 0.4817, 0.1583, 0.9483], ["O", 0.4731, 0.0304, 0.6958], ["O", 0.3507, 0.6612, 0.6436], ["O", 0.679, 0.0589, 0.7255], ["O", 0.4812, 0.0224, 0.9585], ["Sc", 0.332, 0.499, 0.67], ["O", 0.0336, 0.0408, 0.6463], ["P", 0.9911, 0.6975, 0.7642], ["O", 0.2702, 0.6118, 0.7507], ["O", 0.6181, 0.2839, 0.9601], ["Sc", 0.8775, 0.2495, 0.718], ["O", 0.6614, 0.8822, 0.8941], ["O", 0.9775, 0.4608, 0.6406], ["O", 0.0173, 0.4057, 0.7911], ["Sc", 0.6344, 0.3564, 0.8262], ["O", 0.7833, 0.7926, 0.6874], ["O", 0.195, 0.1418, 0.7272], ["O", 0.5778, 0.9021, 0.8445], ["P", 0.1386, 0.1661, 0.8402], ["O", 0.2508, 0.3853, 0.7639], ["O", 0.2208, 0.6483, 0.8053], ["Sc", 0.7476, 0.9122, 0.716], ["O", 0.2332, 0.1825, 0.865], ["O", 0.1074, 0.77, 0.7431], ["O", 0.2717, 0.2749, 0.6739], ["P", 0.219, 0.4636, 0.7395], ["O", 0.2111, 0.2546, 0.8132], ["P", 0.0137, 0.6806, 0.9494], ["O", 0.1152, 0.2892, 0.9588], ["O", 0.3878, 0.0268, 0.8416], ["Sc", 0.2105, 0.4559, 0.8067], ["O", 0.9142, 0.0828, 0.7074], ["Sc", 0.3634, 0.7677, 0.8345], ["Sc", 0.0901, 0.0825, 0.6894], ["P", 0.8699, 0.8721, 0.7751], ["O", 0.1666, 0.4731, 0.8493], ["O", 0.7496, 0.8647, 0.7586], ["O", 0.6798, 0.8175, 0.6413], ["O", 0.3357, 0.4274, 0.9184], ["Sc", 0.0354, 0.6339, 0.8323], ["O", 0.0504, 0.735, 0.7941], ["Sc", 0.8739, 0.1076, 0.8809], ["O", 0.2007, 0.8318, 0.644], ["O", 0.9353, 0.7468, 0.8435], ["O", 0.4218, 0.7024, 0.8735], ["O", 0.6911, 0.342, 0.6378], ["P", 0.4897, 0.5074, 0.9307], ["O", 0.3781, 0.1665, 0.6403], ["P", 0.5199, 0.564, 0.8366], ["O", 0.5663, 0.4504, 0.9134], ["Sc", 0.2712, 0.7744, 0.7686], ["O", 0.0756, 0.0032, 0.8294], ["O", 0.352, 0.1575, 0.9613], ["O", 0.1243, 0.9184, 0.6874], ["O", 0.5294, 0.8435, 0.701], ["O", 0.0616, 0.3858, 0.7349], ["P", 0.0771, 0.4617, 0.8755], ["O", 0.2969, 0.4787, 0.7113], ["P", 0.6894, 0.7132, 0.6621], ["O", 0.2325, 0.7619, 0.6906], ["O", 0.2918, 0.0532, 0.7905], ["P", 0.8869, 0.4012, 0.7799], ["O", 0.3195, 0.6457, 0.9562], ["O", 0.4071, 0.9129, 0.7994], ["O", 0.6372, 0.8883, 0.9637], ["P", 0.9273, 0.8761, 0.838], ["O", 0.1435, 0.8081, 0.9629], ["Sc", 0.402, 0.8387, 0.6655], ["O", 0.5253, 0.0088, 0.6411], ["O", 0.9656, 0.1093, 0.9188], ["P", 0.0014, 0.3376, 0.6509], ["P", 0.4042, 0.0478, 0.8089], ["O", 0.9174, 0.5359, 0.7588], ["O", 0.0311, 0.706, 0.9174], ["Sc", 0.5368, 0.088, 0.8778], ["Sc", 0.5169, 0.8222, 0.9315], ["O", 0.5597, 0.2796, 0.8634], ["O", 0.5454, 0.6098, 0.6736], ["O", 0.9842, 0.6655, 0.674], ["O", 0.8768, 0.6675, 0.9609], ["O", 0.8021, 0.2829, 0.7599], ["O", 0.5213, 0.326, 0.6787], ["O", 0.4799, 0.4645, 0.9624], ["O", 0.4704, 0.1643, 0.9156], ["O", 0.4268, 0.4157, 0.6374], ["O", 0.4158, 0.9054, 0.9035], ["O", 0.0062, 0.0021, 0.7711], ["Sc", 0.192, 0.4735, 0.9326], ["Sc", 0.2195, 0.7808, 0.8962], ["O", 0.8358, 0.8437, 0.8079], ["O", 0.0305, 0.3342, 0.8945], ["O", 0.8724, 0.737, 0.7617], ["O", 0.8783, 0.2009, 0.6395], ["Sc", 0.2092, 0.1622, 0.7664], ["P", 0.9786, 0.1404, 0.9502], ["O", 0.7298, 0.1523, 0.8772], ["O", 0.4253, 0.5992, 0.8181], ["O", 0.6286, 0.7043, 0.8529]]}, "structure_after_r2scan": {"lattice_angstrom": [[9.567, 5.524, 0.0], [-9.567, 5.524, 0.0], [0.0, 0.0, 46.554]], "sites_fractional": [["Ga", 0.0036, 0.5014, 0.6], ["Ga", 0.1702, 0.8344, 0.6044], ["Ga", 0.0102, 0.0102, 0.61], ["Ga", 0.1707, 0.3361, 0.5992], ["Ga", 0.3399, 0.6668, 0.6041], ["Ga", 0.3385, 0.1657, 0.6013], ["Ga", 0.4994, 0.4926, 0.6], ["Ga", 0.6716, 0.8352, 0.6023], ["Ga", 0.508, 0.0048, 0.6026], ["Ga", 0.6746, 0.3366, 0.6003], ["Ga", 0.8302, 0.6697, 0.6038], ["Ga", 0.8403, 0.1698, 0.6016], ["N", 0.173, 0.6687, 0.5898], ["N", 0.3364, 0.9982, 0.5892], ["N", 0.1734, 0.1697, 0.5892], ["N", 0.3385, 0.5033, 0.5879], ["N", 0.5045, 0.8351, 0.5894], ["N", 0.5057, 0.3311, 0.5871], ["N", 0.6648, 0.6643, 0.5888], ["N", 0.8408, 0.0022, 0.5903], ["N", 0.674, 0.1689, 0.588], ["N", 0.8402, 0.5098, 0.5886], ["N", 0.0017, 0.8363, 0.5923], ["N", 0.0031, 0.3357, 0.5865], ["Ga", 0.1684, 0.6678, 0.5474], ["Ga", 0.3337, 0.9994, 0.5472], ["Ga", 0.1666, 0.1657, 0.5473], ["Ga", 0.334, 0.5013, 0.5464], ["Ga", 0.5006, 0.8335, 0.5474], ["Ga", 0.5003, 0.3326, 0.546], ["Ga", 0.6668, 0.6666, 0.5467], ["Ga", 0.8356, 0.0006, 0.548], ["Ga", 0.6676, 0.1664, 0.5465], ["Ga", 0.8343, 0.5022, 0.5466], ["Ga", 0.0004, 0.8347, 0.5488], ["Ga", 0.9997, 0.3332, 0.5456], ["N", 0.0, 0.5, 0.5331], ["N", 0.1667, 0.8333, 0.5331], ["N", 0.0, 0.0, 0.5331], ["N", 0.1667, 0.3333, 0.5331], ["N", 0.3333, 0.6667, 0.5331], ["N", 0.3333, 0.1667, 0.5331], ["N", 0.5, 0.5, 0.5331], ["N", 0.6667, 0.8333, 0.5331], ["N", 0.5, 0.0, 0.5331], ["N", 0.6667, 0.3333, 0.5331], ["N", 0.8333, 0.6667, 0.5331], ["N", 0.8333, 0.1667, 0.5331], ["Ga", 0.0, 0.5, 0.4911], ["Ga", 0.1667, 0.8333, 0.4911], ["Ga", 0.0, 0.0, 0.4911], ["Ga", 0.1667, 0.3333, 0.4911], ["Ga", 0.3333, 0.6667, 0.4911], ["Ga", 0.3333, 0.1667, 0.4911], ["Ga", 0.5, 0.5, 0.4911], ["Ga", 0.6667, 0.8333, 0.4911], ["Ga", 0.5, 0.0, 0.4911], ["Ga", 0.6667, 0.3333, 0.4911], ["Ga", 0.8333, 0.6667, 0.4911], ["Ga", 0.8333, 0.1667, 0.4911], ["N", 0.1667, 0.6667, 0.4774], ["N", 0.3333, 1.0, 0.4774], ["N", 0.1667, 0.1667, 0.4774], ["N", 0.3333, 0.5, 0.4774], ["N", 0.5, 0.8333, 0.4774], ["N", 0.5, 0.3333, 0.4774], ["N", 0.6667, 0.6667, 0.4774], ["N", 0.8333, 1.0, 0.4774], ["N", 0.6667, 0.1667, 0.4774], ["N", 0.8333, 0.5, 0.4774], ["N", 0.0, 0.8333, 0.4774], ["N", 1.0, 0.3333, 0.4774], ["Ga", 0.1667, 0.6667, 0.4353], ["Ga", 0.3333, 1.0, 0.4353], ["Ga", 0.1667, 0.1667, 0.4353], ["Ga", 0.3333, 0.5, 0.4353], ["Ga", 0.5, 0.8333, 0.4353], ["Ga", 0.5, 0.3333, 0.4353], ["Ga", 0.6667, 0.6667, 0.4353], ["Ga", 0.8333, 1.0, 0.4353], ["Ga", 0.6667, 0.1667, 0.4353], ["Ga", 0.8333, 0.5, 0.4353], ["Ga", 0.0, 0.8333, 0.4353], ["Ga", 1.0, 0.3333, 0.4353], ["N", 0.0, 0.5, 0.4216], ["N", 0.1667, 0.8333, 0.4216], ["N", 0.0, 0.0, 0.4216], ["N", 0.1667, 0.3333, 0.4216], ["N", 0.3333, 0.6667, 0.4216], ["N", 0.3333, 0.1667, 0.4216], ["N", 0.5, 0.5, 0.4216], ["N", 0.6667, 0.8333, 0.4216], ["N", 0.5, 0.0, 0.4216], ["N", 0.6667, 0.3333, 0.4216], ["N", 0.8333, 0.6667, 0.4216], ["N", 0.8333, 0.1667, 0.4216], ["Ga", 0.0, 0.5, 0.3795], ["Ga", 0.1667, 0.8333, 0.3795], ["Ga", 0.0, 0.0, 0.3795], ["Ga", 0.1667, 0.3333, 0.3795], ["Ga", 0.3333, 0.6667, 0.3795], ["Ga", 0.3333, 0.1667, 0.3795], ["Ga", 0.5, 0.5, 0.3795], ["Ga", 0.6667, 0.8333, 0.3795], ["Ga", 0.5, 0.0, 0.3795], ["Ga", 0.6667, 0.3333, 0.3795], ["Ga", 0.8333, 0.6667, 0.3795], ["Ga", 0.8333, 0.1667, 0.3795], ["N", 0.1667, 0.6667, 0.3658], ["N", 0.3333, 1.0, 0.3658], ["N", 0.1667, 0.1667, 0.3658], ["N", 0.3333, 0.5, 0.3658], ["N", 0.5, 0.8333, 0.3658], ["N", 0.5, 0.3333, 0.3658], ["N", 0.6667, 0.6667, 0.3658], ["N", 0.8333, 1.0, 0.3658], ["N", 0.6667, 0.1667, 0.3658], ["N", 0.8333, 0.5, 0.3658], ["N", 0.0, 0.8333, 0.3658], ["N", 1.0, 0.3333, 0.3658], ["H", 0.3333, 1.0, 0.3439], ["H", 0.1667, 0.1667, 0.3439], ["H", 0.3333, 0.5, 0.3439], ["H", 0.5, 0.8333, 0.3439], ["H", 0.6667, 0.6667, 0.3439], ["H", 0.6667, 0.1667, 0.3439], ["H", 0.8333, 0.5, 0.3439], ["H", 0.0, 0.8333, 0.3439], ["H", 1.0, 0.3333, 0.3439], ["Ga", 0.9974, 0.5039, 0.9988], ["Ga", 0.1641, 0.8322, 0.0021], ["Ga", 0.9943, 0.9975, 0.0031], ["Ga", 0.1598, 0.3296, 0.9992], ["Ga", 0.3219, 0.6562, 0.9978], ["Ga", 0.3305, 0.1662, 0.0021], ["Ga", 0.4988, 0.5001, 0.0007], ["Ga", 0.6603, 0.8353, 0.9978], ["Ga", 0.4954, 0.9976, 0.9993], ["Ga", 0.6603, 0.3298, 0.0001], ["Ga", 0.8318, 0.6679, 0.9995], ["Ga", 0.8289, 0.1627, 0.0009], ["N", 0.1626, 0.6641, 0.0144], ["N", 0.3303, 0.9986, 0.0145], ["N", 0.1642, 0.1673, 0.0141], ["N", 0.3286, 0.4934, 0.0132], ["N", 0.488, 0.8273, 0.0125], ["N", 0.4979, 0.334, 0.0147], ["N", 0.6662, 0.67, 0.0127], ["N", 0.8265, 0.9968, 0.0151], ["N", 0.6634, 0.1637, 0.0135], ["N", 0.8272, 0.4973, 0.0129], ["N", 0.997, 0.8328, 0.0148], ["N", 0.9965, 0.3358, 0.0127], ["Ga", 0.1668, 0.6659, 0.0557], ["Ga", 0.3334, 0.9995, 0.056], ["Ga", 0.1669, 0.1676, 0.056], ["Ga", 0.3326, 0.4993, 0.0553], ["Ga", 0.4979, 0.8322, 0.0547], ["Ga", 0.5003, 0.3341, 0.0561], ["Ga", 0.6673, 0.6682, 0.055], ["Ga", 0.8314, 0.999, 0.0562], ["Ga", 0.6661, 0.166, 0.0556], ["Ga", 0.8327, 0.4996, 0.0552], ["Ga", 0.9995, 0.8329, 0.0563], ["Ga", 0.9999, 0.3344, 0.0552], ["N", 0.0, 0.5, 0.0695], ["N", 0.1667, 0.8333, 0.0695], ["N", 0.0, 0.0, 0.0695], ["N", 0.1667, 0.3333, 0.0695], ["N", 0.3333, 0.6667, 0.0695], ["N", 0.3333, 0.1667, 0.0695], ["N", 0.5, 0.5, 0.0695], ["N", 0.6667, 0.8333, 0.0695], ["N", 0.5, 0.0, 0.0695], ["N", 0.6667, 0.3333, 0.0695], ["N", 0.8333, 0.6667, 0.0695], ["N", 0.8333, 0.1667, 0.0695], ["Ga", 0.0, 0.5, 0.1116], ["Ga", 0.1667, 0.8333, 0.1116], ["Ga", 0.0, 0.0, 0.1116], ["Ga", 0.1667, 0.3333, 0.1116], ["Ga", 0.3333, 0.6667, 0.1116], ["Ga", 0.3333, 0.1667, 0.1116], ["Ga", 0.5, 0.5, 0.1116], ["Ga", 0.6667, 0.8333, 0.1116], ["Ga", 0.5, 0.0, 0.1116], ["Ga", 0.6667, 0.3333, 0.1116], ["Ga", 0.8333, 0.6667, 0.1116], ["Ga", 0.8333, 0.1667, 0.1116], ["N", 0.1667, 0.6667, 0.1253], ["N", 0.3333, 1.0, 0.1253], ["N", 0.1667, 0.1667, 0.1253], ["N", 0.3333, 0.5, 0.1253], ["N", 0.5, 0.8333, 0.1253], ["N", 0.5, 0.3333, 0.1253], ["N", 0.6667, 0.6667, 0.1253], ["N", 0.8333, 1.0, 0.1253], ["N", 0.6667, 0.1667, 0.1253], ["N", 0.8333, 0.5, 0.1253], ["N", 0.0, 0.8333, 0.1253], ["N", 1.0, 0.3333, 0.1253], ["Ga", 0.1667, 0.6667, 0.1674], ["Ga", 0.3333, 1.0, 0.1674], ["Ga", 0.1667, 0.1667, 0.1674], ["Ga", 0.3333, 0.5, 0.1674], ["Ga", 0.5, 0.8333, 0.1674], ["Ga", 0.5, 0.3333, 0.1674], ["Ga", 0.6667, 0.6667, 0.1674], ["Ga", 0.8333, 1.0, 0.1674], ["Ga", 0.6667, 0.1667, 0.1674], ["Ga", 0.8333, 0.5, 0.1674], ["Ga", 0.0, 0.8333, 0.1674], ["Ga", 1.0, 0.3333, 0.1674], ["N", 0.0, 0.5, 0.1811], ["N", 0.1667, 0.8333, 0.1811], ["N", 0.0, 0.0, 0.1811], ["N", 0.1667, 0.3333, 0.1811], ["N", 0.3333, 0.6667, 0.1811], ["N", 0.3333, 0.1667, 0.1811], ["N", 0.5, 0.5, 0.1811], ["N", 0.6667, 0.8333, 0.1811], ["N", 0.5, 0.0, 0.1811], ["N", 0.6667, 0.3333, 0.1811], ["N", 0.8333, 0.6667, 0.1811], ["N", 0.8333, 0.1667, 0.1811], ["Ga", 0.0, 0.5, 0.2232], ["Ga", 0.1667, 0.8333, 0.2232], ["Ga", 0.0, 0.0, 0.2232], ["Ga", 0.1667, 0.3333, 0.2232], ["Ga", 0.3333, 0.6667, 0.2232], ["Ga", 0.3333, 0.1667, 0.2232], ["Ga", 0.5, 0.5, 0.2232], ["Ga", 0.6667, 0.8333, 0.2232], ["Ga", 0.5, 0.0, 0.2232], ["Ga", 0.6667, 0.3333, 0.2232], ["Ga", 0.8333, 0.6667, 0.2232], ["Ga", 0.8333, 0.1667, 0.2232], ["N", 0.1667, 0.6667, 0.2369], ["N", 0.3333, 1.0, 0.2369], ["N", 0.1667, 0.1667, 0.2369], ["N", 0.3333, 0.5, 0.2369], ["N", 0.5, 0.8333, 0.2369], ["N", 0.5, 0.3333, 0.2369], ["N", 0.6667, 0.6667, 0.2369], ["N", 0.8333, 1.0, 0.2369], ["N", 0.6667, 0.1667, 0.2369], ["N", 0.8333, 0.5, 0.2369], ["N", 0.0, 0.8333, 0.2369], ["N", 1.0, 0.3333, 0.2369], ["H", 0.3333, 1.0, 0.2588], ["H", 0.1667, 0.1667, 0.2588], ["H", 0.3333, 0.5, 0.2588], ["H", 0.5, 0.8333, 0.2588], ["H", 0.6667, 0.6667, 0.2588], ["H", 0.6667, 0.1667, 0.2588], ["H", 0.8333, 0.5, 0.2588], ["H", 0.0, 0.8333, 0.2588], ["H", 1.0, 0.3333, 0.2588], ["Sc", 0.8366, 0.4919, 0.6674], ["O", 0.0445, 0.361, 0.6826], ["O", 0.1734, 0.5746, 0.8971], ["O", 0.7873, 0.3251, 0.6907], ["Sc", 0.6103, 0.1982, 0.6683], ["O", 0.9582, 0.4823, 0.8628], ["O", 0.9035, 0.9164, 0.8615], ["O", 0.9903, 0.0209, 0.9642], ["O", 0.0192, 0.1759, 0.845], ["O", 0.6215, 0.2158, 0.8127], ["O", 0.9934, 0.5414, 0.9593], ["P", 0.1493, 0.8022, 0.6755], ["O", 0.2181, 0.7728, 0.8566], ["O", 0.6592, 0.5058, 0.8266], ["Sc", 0.4347, 0.3199, 0.8865], ["O", 0.4758, 0.6378, 0.9222], ["P", 0.6079, 0.8035, 0.8623], ["O", 0.1592, 0.3807, 0.6376], ["P", 0.417, 0.3033, 0.6589], ["O", 0.8489, 0.1499, 0.9617], ["O", 0.7725, 0.6446, 0.6447], ["O", 0.4721, 0.9193, 0.7446], ["O", 0.4495, 0.4577, 0.8574], ["P", 0.5589, 0.9776, 0.7186], ["O", 0.8718, 0.4701, 0.8047], ["P", 0.4828, 0.1667, 0.9501], ["O", 0.5004, 0.0412, 0.6973], ["O", 0.3689, 0.6695, 0.6436], ["O", 0.7139, 0.076, 0.7256], ["O", 0.4846, 0.0318, 0.9597], ["Sc", 0.3505, 0.5101, 0.6704], ["O", 0.0529, 0.0507, 0.6466], ["P", 0.0466, 0.7268, 0.7628], ["O", 0.2988, 0.6195, 0.755], ["O", 0.6197, 0.2933, 0.9611], ["Sc", 0.9102, 0.2671, 0.7189], ["O", 0.6869, 0.8759, 0.8902], ["O", 0.9917, 0.4705, 0.6406], ["O", 0.0742, 0.4613, 0.7909], ["Sc", 0.7304, 0.3791, 0.8397], ["O", 0.8054, 0.8045, 0.687], ["O", 0.2275, 0.1545, 0.7278], ["O", 0.6319, 0.9118, 0.8395], ["P", 0.1532, 0.1738, 0.8395], ["O", 0.2915, 0.3992, 0.7635], ["O", 0.2965, 0.6883, 0.8098], ["Sc", 0.7824, 0.9286, 0.7165], ["O", 0.2432, 0.1958, 0.8657], ["O", 0.1643, 0.8046, 0.7424], ["O", 0.2906, 0.2897, 0.6749], ["P", 0.2542, 0.4788, 0.7406], ["O", 0.2262, 0.2703, 0.8137], ["P", 0.0073, 0.6836, 0.9494], ["O", 0.1058, 0.2819, 0.9581], ["O", 0.4292, 0.0437, 0.8439], ["Sc", 0.2693, 0.4869, 0.8062], ["O", 0.9483, 0.1002, 0.7083], ["Sc", 0.4085, 0.8388, 0.8378], ["Sc", 0.1206, 0.0955, 0.6911], ["P", 0.915, 0.8955, 0.7758], ["O", 0.1663, 0.4843, 0.8468], ["O", 0.795, 0.8845, 0.7585], ["O", 0.695, 0.8267, 0.6416], ["O", 0.3393, 0.3865, 0.9223], ["Sc", 0.0861, 0.6317, 0.8289], ["O", 0.1155, 0.7528, 0.7922], ["Sc", 0.8795, 0.0954, 0.878], ["O", 0.2072, 0.8328, 0.6432], ["O", 0.9777, 0.751, 0.8391], ["O", 0.4506, 0.7201, 0.867], ["O", 0.7058, 0.3506, 0.6384], ["P", 0.4901, 0.5107, 0.9299], ["O", 0.3873, 0.1749, 0.6406], ["P", 0.5565, 0.5514, 0.8355], ["O", 0.5865, 0.4863, 0.9112], ["Sc", 0.3189, 0.7957, 0.7715], ["O", 0.1103, 0.0149, 0.8292], ["O", 0.3534, 0.1661, 0.9628], ["O", 0.1497, 0.928, 0.6876], ["O", 0.5671, 0.8615, 0.7001], ["O", 0.0982, 0.3942, 0.7355], ["P", 0.0782, 0.4595, 0.8739], ["O", 0.3335, 0.5076, 0.7121], ["P", 0.7079, 0.7241, 0.6624], ["O", 0.2571, 0.7708, 0.6893], ["O", 0.3764, 0.1369, 0.7951], ["P", 0.9361, 0.4376, 0.7789], ["O", 0.269, 0.5881, 0.9613], ["O", 0.4505, 0.9585, 0.7988], ["O", 0.6379, 0.862, 0.9608], ["P", 0.9655, 0.8787, 0.8373], ["O", 0.1428, 0.8068, 0.9629], ["Sc", 0.4313, 0.8483, 0.6664], ["O", 0.5385, 0.0184, 0.6415], ["O", 0.9546, 0.104, 0.9184], ["P", 0.0167, 0.3483, 0.6512], ["P", 0.47, 0.0977, 0.8118], ["O", 0.9656, 0.5661, 0.7563], ["O", 0.03, 0.7057, 0.9174], ["Sc", 0.5528, 0.1092, 0.8826], ["Sc", 0.5533, 0.8414, 0.9245], ["O", 0.5839, 0.296, 0.8686], ["O", 0.5654, 0.6208, 0.6743], ["O", 0.0038, 0.6728, 0.6768], ["O", 0.8765, 0.6854, 0.9605], ["O", 0.8522, 0.3122, 0.7604], ["O", 0.5349, 0.3311, 0.6792], ["O", 0.5215, 0.5095, 0.9618], ["O", 0.4717, 0.1735, 0.9176], ["O", 0.445, 0.4273, 0.6382], ["O", 0.4285, 0.9077, 0.9029], ["O", 0.0503, 0.0275, 0.7732], ["Sc", 0.2022, 0.4597, 0.9297], ["Sc", 0.2231, 0.7799, 0.8975], ["O", 0.8718, 0.858, 0.8079], ["O", 0.0379, 0.3301, 0.8917], ["O", 0.9289, 0.7666, 0.7627], ["O", 0.8912, 0.2104, 0.6408], ["Sc", 0.2531, 0.1893, 0.7672], ["P", 0.9706, 0.1343, 0.9497], ["O", 0.7404, 0.1532, 0.8779], ["O", 0.4809, 0.5752, 0.8107], ["O", 0.6559, 0.6985, 0.8514]]}, "definitions": "The barrier for holes is the channel's valence edge less the insulator's, and that for electrons is the insulator's conduction edge less the channel's. By our own rule, the glass's valence edge passes over one filled level for every 20 anions, which in oxides usually puts it 0.2 to 0.7 eV under the highest, and with nitrogen can put it further. Its conduction edge passes over up to as many empty levels that are spread over fewer than ten atoms.", "run_times": ["r²SCAN and HSE06 on the channel's crystal (4 atoms): 11 s on 16 vCPUs (Intel Xeon).", "melt, quench and vibrations of the glass with PET-MAD, 6 runs (108 atoms): 1,776 to 3,409 s each on 4 vCPUs (AMD EPYC).", "r²SCAN relaxation of the glass in the DFT code, 6 runs (108 atoms): 344 to 529 s each on 16 vCPUs (AMD EPYC, Intel Xeon).", "levels of the glass in the DFT code, once with HSE06 and twice with dielectric-dependent PBE0, 6 runs (108 atoms): 253 to 721 s each on 16 vCPUs (AMD EPYC, Intel Xeon).", "melt and quench of the insulator on the channel with PET-MAD, 10 runs (291 atoms): 1,222 to 1,994 s each on 16 vCPUs (AMD EPYC).", "r²SCAN relaxation of the stack in the DFT code, 10 runs (381 atoms): 354 to 1,267 s each on 16 vCPUs (AMD EPYC, Intel Xeon)."]}